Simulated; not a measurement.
{"material": "amorphous SiO₂ on 4H-SiC", "family": "amorphous insulators on GaN and silicon carbide", "design": {"channel": "4H-SiC", "host": "Si", "guest": null, "share": 0.5, "nitrogen": 0}, "what": "one periodic stack of amorphous SiO₂ and 4H-SiC(0001), with two interfaces", "formula": "C120H24O84Si156", "method": "Quenched from the melt with the learned potential PET-MAD, and partly relaxed in r²SCAN with the channel's inner planes held. The barriers use this stack's line-up, HSE06 edges for the channel, and dielectric-dependent PBE0 edges for the vibrating glass. The channel is two mirrored halves, whose backs are capped with hydrogen and face each other across a gap.", "check_against_measurements": {"summary": "Barriers for holes were compared with 18 photoemission values from three groups, mostly of simple oxides on GaN. A change of insulator within one group's values was 0.63 eV off, against 1.03 eV for predicting no change, but among the metal oxides alone it was hardly better than predicting no change. Barriers for electrons failed the same check (1.6 eV off, no better than no change), and oxynitrides, the interface's own dipole and the other properties are unchecked.", "properties": {"barrier for holes": {"bar": "missed, with an error in a change of 0.63 eV, where 0.5 was allowed and predicting no change gives 1.03", "least_change_taken_as_resolved": "0.65 eV"}}, "failed": {"barrier for electrons": "an error in a change of 1.63 eV, against a bar of 0.50 and 1.60 for predicting no change"}}, "caveats": ["The hybrid's gaps of these glasses can miss those of real films by about 2 eV either way. Silica's is 9.9 eV against a measured 8.9 (Afanas'ev and Stesmans, 2000), and MgO's barriers on GaN are 2.3 eV for holes and 0.1 for electrons, against a measured 1.2 and 2.8 (Supardan and colleagues, 2019)."], "caution": "Some of these results are doubtful; see the notes after them.", "against_photoemission": "In this design's mean, the insulator's conduction edge over the channel's valence edge is 0.31 eV above one group's measured value, and the barrier for holes is 0.62 eV above one group's measured value.", "quench_ps": 13.8, "barriers_ev": {"electrons": 3.122, "holes": 3.57}, "r2scan_gap_at_one_k_point_ev": 3.115, "largest_force_left_ev_angstrom": 0.029, "structure_from_learned_potential": {"lattice_angstrom": [[9.228, 5.328, 0.0], [-9.228, 5.328, 0.0], [0.0, 0.0, 45.145]], "sites_fractional": [["Si", 0.0049, 0.5023, 0.6086], ["Si", 0.168, 0.8305, 0.6038], ["Si", 0.9983, 0.9989, 0.6063], ["Si", 0.1668, 0.3356, 0.6082], ["Si", 0.3341, 0.6655, 0.605], ["Si", 0.3239, 0.1602, 0.6064], ["Si", 0.5001, 0.4973, 0.6065], ["Si", 0.6671, 0.8267, 0.6041], ["Si", 0.503, 0.9925, 0.6058], ["Si", 0.6551, 0.3183, 0.6105], ["Si", 0.8349, 0.662, 0.6115], ["Si", 0.8299, 0.1591, 0.6075], ["C", 0.1658, 0.6627, 0.5909], ["C", 0.3364, 0.9991, 0.593], ["C", 0.163, 0.1674, 0.5925], ["C", 0.3335, 0.4979, 0.593], ["C", 0.5002, 0.8278, 0.591], ["C", 0.4961, 0.3271, 0.5942], ["C", 0.6705, 0.6612, 0.5936], ["C", 0.8331, 0.9972, 0.5919], ["C", 0.6662, 0.1635, 0.5932], ["C", 0.8292, 0.4925, 0.5973], ["C", 0.9973, 0.8292, 0.594], ["C", 0.9977, 0.3311, 0.5951], ["Si", 0.1662, 0.6655, 0.5503], ["Si", 0.3343, 0.0003, 0.551], ["Si", 0.166, 0.1673, 0.5511], ["Si", 0.3331, 0.4993, 0.5512], ["Si", 0.4997, 0.8325, 0.5502], ["Si", 0.4996, 0.332, 0.5518], ["Si", 0.6682, 0.6656, 0.5515], ["Si", 0.8336, 0.0001, 0.5507], ["Si", 0.6668, 0.1668, 0.5514], ["Si", 0.8321, 0.4986, 0.5529], ["Si", 0.9982, 0.8318, 0.5516], ["Si", 0.9994, 0.333, 0.5521], ["C", 0.1667, 0.5, 0.5374], ["C", 0.3333, 0.8333, 0.5374], ["C", 0.1667, 1.0, 0.5374], ["C", 0.3333, 0.3333, 0.5374], ["C", 0.5, 0.6667, 0.5374], ["C", 0.5, 0.1667, 0.5374], ["C", 0.6667, 0.5, 0.5374], ["C", 0.8333, 0.8333, 0.5374], ["C", 0.6667, 1.0, 0.5374], ["C", 0.8333, 0.3333, 0.5374], ["C", 0.0, 0.6667, 0.5374], ["C", 0.0, 0.1667, 0.5374], ["Si", 0.1667, 0.5, 0.4955], ["Si", 0.3333, 0.8333, 0.4955], ["Si", 0.1667, 1.0, 0.4955], ["Si", 0.3333, 0.3333, 0.4955], ["Si", 0.5, 0.6667, 0.4955], ["Si", 0.5, 0.1667, 0.4955], ["Si", 0.6667, 0.5, 0.4955], ["Si", 0.8333, 0.8333, 0.4955], ["Si", 0.6667, 1.0, 0.4955], ["Si", 0.8333, 0.3333, 0.4955], ["Si", 0.0, 0.6667, 0.4955], ["Si", 0.0, 0.1667, 0.4955], ["C", 0.1667, 0.6667, 0.4815], ["C", 0.3333, 0.0, 0.4815], ["C", 0.1667, 0.1667, 0.4815], ["C", 0.3333, 0.5, 0.4815], ["C", 0.5, 0.8333, 0.4815], ["C", 0.5, 0.3333, 0.4815], ["C", 0.6667, 0.6667, 0.4815], ["C", 0.8333, 0.0, 0.4815], ["C", 0.6667, 0.1667, 0.4815], ["C", 0.8333, 0.5, 0.4815], ["C", 0.0, 0.8333, 0.4815], ["C", 0.0, 0.3333, 0.4815], ["Si", 0.1667, 0.6667, 0.4397], ["Si", 0.3333, 0.0, 0.4397], ["Si", 0.1667, 0.1667, 0.4397], ["Si", 0.3333, 0.5, 0.4397], ["Si", 0.5, 0.8333, 0.4397], ["Si", 0.5, 0.3333, 0.4397], ["Si", 0.6667, 0.6667, 0.4397], ["Si", 0.8333, 0.0, 0.4397], ["Si", 0.6667, 0.1667, 0.4397], ["Si", 0.8333, 0.5, 0.4397], ["Si", 0.0, 0.8333, 0.4397], ["Si", 0.0, 0.3333, 0.4397], ["C", 1.0, 0.5, 0.4259], ["C", 0.1667, 0.8333, 0.4259], ["C", 0.0, 0.0, 0.4259], ["C", 0.1667, 0.3333, 0.4259], ["C", 0.3333, 0.6667, 0.4259], ["C", 0.3333, 0.1667, 0.4259], ["C", 0.5, 0.5, 0.4259], ["C", 0.6667, 0.8333, 0.4259], ["C", 0.5, 1.0, 0.4259], ["C", 0.6667, 0.3333, 0.4259], ["C", 0.8333, 0.6667, 0.4259], ["C", 0.8333, 0.1667, 0.4259], ["Si", 1.0, 0.5, 0.3839], ["Si", 0.1667, 0.8333, 0.3839], ["Si", 0.0, 0.0, 0.3839], ["Si", 0.1667, 0.3333, 0.3839], ["Si", 0.3333, 0.6667, 0.3839], ["Si", 0.3333, 0.1667, 0.3839], ["Si", 0.5, 0.5, 0.3839], ["Si", 0.6667, 0.8333, 0.3839], ["Si", 0.5, 1.0, 0.3839], ["Si", 0.6667, 0.3333, 0.3839], ["Si", 0.8333, 0.6667, 0.3839], ["Si", 0.8333, 0.1667, 0.3839], ["C", 0.1667, 0.6667, 0.37], ["C", 0.3333, 0.0, 0.37], ["C", 0.1667, 0.1667, 0.37], ["C", 0.3333, 0.5, 0.37], ["C", 0.5, 0.8333, 0.37], ["C", 0.5, 0.3333, 0.37], ["C", 0.6667, 0.6667, 0.37], ["C", 0.8333, 0.0, 0.37], ["C", 0.6667, 0.1667, 0.37], ["C", 0.8333, 0.5, 0.37], ["C", 0.0, 0.8333, 0.37], ["C", 0.0, 0.3333, 0.37], ["H", 0.1667, 0.6667, 0.3463], ["H", 0.3333, 0.0, 0.3463], ["H", 0.1667, 0.1667, 0.3463], ["H", 0.3333, 0.5, 0.3463], ["H", 0.5, 0.8333, 0.3463], ["H", 0.5, 0.3333, 0.3463], ["H", 0.6667, 0.6667, 0.3463], ["H", 0.8333, 0.0, 0.3463], ["H", 0.6667, 0.1667, 0.3463], ["H", 0.8333, 0.5, 0.3463], ["H", 0.0, 0.8333, 0.3463], ["H", 0.0, 0.3333, 0.3463], ["Si", 0.9959, 0.5006, 0.9973], ["Si", 0.1653, 0.8392, 0.001], ["Si", 0.0022, 0.0039, 0.0043], ["Si", 0.1617, 0.3327, 0.0002], ["Si", 0.3335, 0.6764, 0.9977], ["Si", 0.3327, 0.1753, 0.0009], ["Si", 0.502, 0.5121, 0.9988], ["Si", 0.6726, 0.8499, 0.998], ["Si", 0.497, 0.0042, 0.0017], ["Si", 0.6615, 0.3289, 0.9978], ["Si", 0.8368, 0.6757, 0.999], ["Si", 0.8339, 0.1732, 0.0038], ["C", 0.1642, 0.669, 0.0121], ["C", 0.3314, 0.0059, 0.0145], ["C", 0.1678, 0.1725, 0.0156], ["C", 0.3311, 0.5051, 0.0119], ["C", 0.5009, 0.8375, 0.0131], ["C", 0.5023, 0.342, 0.0127], ["C", 0.6699, 0.6778, 0.012], ["C", 0.8349, 0.0059, 0.0155], ["C", 0.6641, 0.1696, 0.0153], ["C", 0.8294, 0.5013, 0.011], ["C", 0.9994, 0.8346, 0.0163], ["C", 0.0009, 0.3408, 0.0145], ["Si", 0.166, 0.6664, 0.055], ["Si", 0.3327, 0.001, 0.0561], ["Si", 0.1673, 0.168, 0.0567], ["Si", 0.3329, 0.5012, 0.0549], ["Si", 0.5003, 0.8334, 0.0554], ["Si", 0.5011, 0.3353, 0.0552], ["Si", 0.6675, 0.6692, 0.0549], ["Si", 0.8327, 0.0001, 0.0567], ["Si", 0.6659, 0.1675, 0.0564], ["Si", 0.8324, 0.5, 0.0546], ["Si", 0.9997, 0.8327, 0.0568], ["Si", 0.0007, 0.3354, 0.0561], ["C", 0.1667, 0.5, 0.0696], ["C", 0.3333, 0.8333, 0.0696], ["C", 0.1667, 1.0, 0.0696], ["C", 0.3333, 0.3333, 0.0696], ["C", 0.5, 0.6667, 0.0696], ["C", 0.5, 0.1667, 0.0696], ["C", 0.6667, 0.5, 0.0696], ["C", 0.8333, 0.8333, 0.0696], ["C", 0.6667, 1.0, 0.0696], ["C", 0.8333, 0.3333, 0.0696], ["C", 0.0, 0.6667, 0.0696], ["C", 0.0, 0.1667, 0.0696], ["Si", 0.1667, 0.5, 0.1115], ["Si", 0.3333, 0.8333, 0.1115], ["Si", 0.1667, 1.0, 0.1115], ["Si", 0.3333, 0.3333, 0.1115], ["Si", 0.5, 0.6667, 0.1115], ["Si", 0.5, 0.1667, 0.1115], ["Si", 0.6667, 0.5, 0.1115], ["Si", 0.8333, 0.8333, 0.1115], ["Si", 0.6667, 1.0, 0.1115], ["Si", 0.8333, 0.3333, 0.1115], ["Si", 0.0, 0.6667, 0.1115], ["Si", 0.0, 0.1667, 0.1115], ["C", 0.1667, 0.6667, 0.1255], ["C", 0.3333, 0.0, 0.1255], ["C", 0.1667, 0.1667, 0.1255], ["C", 0.3333, 0.5, 0.1255], ["C", 0.5, 0.8333, 0.1255], ["C", 0.5, 0.3333, 0.1255], ["C", 0.6667, 0.6667, 0.1255], ["C", 0.8333, 0.0, 0.1255], ["C", 0.6667, 0.1667, 0.1255], ["C", 0.8333, 0.5, 0.1255], ["C", 0.0, 0.8333, 0.1255], ["C", 0.0, 0.3333, 0.1255], ["Si", 0.1667, 0.6667, 0.1673], ["Si", 0.3333, 0.0, 0.1673], ["Si", 0.1667, 0.1667, 0.1673], ["Si", 0.3333, 0.5, 0.1673], ["Si", 0.5, 0.8333, 0.1673], ["Si", 0.5, 0.3333, 0.1673], ["Si", 0.6667, 0.6667, 0.1673], ["Si", 0.8333, 0.0, 0.1673], ["Si", 0.6667, 0.1667, 0.1673], ["Si", 0.8333, 0.5, 0.1673], ["Si", 0.0, 0.8333, 0.1673], ["Si", 0.0, 0.3333, 0.1673], ["C", 1.0, 0.5, 0.1811], ["C", 0.1667, 0.8333, 0.1811], ["C", 0.0, 0.0, 0.1811], ["C", 0.1667, 0.3333, 0.1811], ["C", 0.3333, 0.6667, 0.1811], ["C", 0.3333, 0.1667, 0.1811], ["C", 0.5, 0.5, 0.1811], ["C", 0.6667, 0.8333, 0.1811], ["C", 0.5, 1.0, 0.1811], ["C", 0.6667, 0.3333, 0.1811], ["C", 0.8333, 0.6667, 0.1811], ["C", 0.8333, 0.1667, 0.1811], ["Si", 1.0, 0.5, 0.2231], ["Si", 0.1667, 0.8333, 0.2231], ["Si", 0.0, 0.0, 0.2231], ["Si", 0.1667, 0.3333, 0.2231], ["Si", 0.3333, 0.6667, 0.2231], ["Si", 0.3333, 0.1667, 0.2231], ["Si", 0.5, 0.5, 0.2231], ["Si", 0.6667, 0.8333, 0.2231], ["Si", 0.5, 1.0, 0.2231], ["Si", 0.6667, 0.3333, 0.2231], ["Si", 0.8333, 0.6667, 0.2231], ["Si", 0.8333, 0.1667, 0.2231], ["C", 0.1667, 0.6667, 0.2371], ["C", 0.3333, 0.0, 0.2371], ["C", 0.1667, 0.1667, 0.2371], ["C", 0.3333, 0.5, 0.2371], ["C", 0.5, 0.8333, 0.2371], ["C", 0.5, 0.3333, 0.2371], ["C", 0.6667, 0.6667, 0.2371], ["C", 0.8333, 0.0, 0.2371], ["C", 0.6667, 0.1667, 0.2371], ["C", 0.8333, 0.5, 0.2371], ["C", 0.0, 0.8333, 0.2371], ["C", 0.0, 0.3333, 0.2371], ["H", 0.1667, 0.6667, 0.2608], ["H", 0.3333, 0.0, 0.2608], ["H", 0.1667, 0.1667, 0.2608], ["H", 0.3333, 0.5, 0.2608], ["H", 0.5, 0.8333, 0.2608], ["H", 0.5, 0.3333, 0.2608], ["H", 0.6667, 0.6667, 0.2608], ["H", 0.8333, 0.0, 0.2608], ["H", 0.6667, 0.1667, 0.2608], ["H", 0.8333, 0.5, 0.2608], ["H", 0.0, 0.8333, 0.2608], ["H", 0.0, 0.3333, 0.2608], ["Si", 0.4173, 0.2202, 0.7804], ["Si", 0.728, 0.8238, 0.7684], ["O", 0.4791, 0.4503, 0.8455], ["O", 0.1489, 0.1932, 0.6866], ["O", 0.5058, 0.5031, 0.6419], ["O", 0.8667, 0.71, 0.9628], ["O", 0.3331, 0.1922, 0.9653], ["O", 0.1419, 0.9516, 0.6844], ["O", 0.1438, 0.3096, 0.9646], ["O", 0.6747, 0.5269, 0.804], ["O", 0.6422, 0.2903, 0.9616], ["Si", 0.0809, 0.2414, 0.932], ["O", 0.6967, 0.397, 0.8541], ["Si", 0.3546, 0.4727, 0.8296], ["O", 0.915, 0.7289, 0.7092], ["O", 0.6925, 0.8938, 0.9617], ["Si", 0.9882, 0.9654, 0.8896], ["O", 0.8069, 0.1251, 0.6436], ["O", 0.4426, 0.3059, 0.6835], ["O", 0.0393, 0.9091, 0.9187], ["O", 0.3426, 0.9739, 0.8665], ["O", 0.9254, 0.09, 0.9276], ["Si", 0.6912, 0.0128, 0.7202], ["O", 0.4541, 0.098, 0.7716], ["O", 0.8733, 0.455, 0.9031], ["Si", 0.1648, 0.2527, 0.7843], ["O", 0.4674, 0.3848, 0.9182], ["Si", 0.4772, 0.5339, 0.928], ["O", 0.6032, 0.6552, 0.7617], ["O", 0.1444, 0.635, 0.9185], ["O", 0.0837, 0.2805, 0.7568], ["Si", 0.6337, 0.5224, 0.7689], ["Si", 0.1714, 0.6723, 0.7708], ["O", 0.8512, 0.474, 0.6892], ["O", 0.8034, 0.1779, 0.7097], ["Si", 0.5753, 0.7874, 0.8295], ["O", 0.6754, 0.861, 0.8], ["O", 0.0098, 0.9941, 0.9688], ["Si", 0.2049, 0.9668, 0.8489], ["O", 0.7976, 0.635, 0.8838], ["O", 0.0553, 0.7137, 0.758], ["O", 0.4882, 0.0085, 0.966], ["O", 0.2274, 0.753, 0.6882], ["O", 0.8159, 0.8873, 0.8917], ["O", 0.3248, 0.6743, 0.6413], ["O", 0.409, 0.8147, 0.904], ["Si", 0.802, 0.3335, 0.7115], ["O", 0.0266, 0.1193, 0.8732], ["O", 0.055, 0.1757, 0.8123], ["O", 0.6198, 0.28, 0.6466], ["O", 0.4208, 0.6425, 0.8229], ["Si", 0.8369, 0.5158, 0.8729], ["O", 0.4196, 0.0478, 0.681], ["Si", 0.3096, 0.6804, 0.9263], ["O", 0.1506, 0.8481, 0.9649], ["Si", 0.1466, 0.0754, 0.664], ["Si", 0.1297, 0.1983, 0.8452], ["O", 0.3014, 0.4033, 0.7967], ["O", 0.3321, 0.8131, 0.7731], ["O", 0.6528, 0.5704, 0.691], ["Si", 0.1909, 0.689, 0.655], ["O", 0.6623, 0.7327, 0.8499], ["O", 0.1694, 0.3551, 0.6442], ["O", 0.8799, 0.8188, 0.7653], ["Si", 0.5633, 0.1375, 0.9418], ["O", 0.1638, 0.8444, 0.8232], ["O", 0.2444, 0.1604, 0.776], ["O", 0.045, 0.5387, 0.6444], ["O", 0.092, 0.3936, 0.7019], ["O", 0.3398, 0.7051, 0.9619], ["O", 0.0051, 0.0085, 0.6424], ["O", 0.529, 0.9772, 0.6409], ["O", 0.9802, 0.4833, 0.9611], ["O", 0.5962, 0.6642, 0.909], ["O", 0.773, 0.5474, 0.7502], ["O", 0.6714, 0.8341, 0.64], ["Si", 0.2681, 0.9219, 0.695], ["O", 0.8453, 0.6593, 0.6485], ["Si", 0.9124, 0.7088, 0.7454], ["O", 0.6695, 0.0919, 0.9241], ["O", 0.2154, 0.3738, 0.851], ["Si", 0.387, 0.848, 0.8694], ["Si", 0.3565, 0.2244, 0.9301], ["O", 0.238, 0.13, 0.8418], ["Si", 0.1913, 0.3586, 0.6802], ["O", 0.0437, 0.3553, 0.9166], ["Si", 0.5283, 0.2199, 0.6786], ["Si", 0.4938, 0.4728, 0.6771], ["Si", 0.0039, 0.4784, 0.9251], ["Si", 0.667, 0.9703, 0.655], ["O", 0.489, 0.2568, 0.8132], ["O", 0.5094, 0.5413, 0.9632], ["O", 0.9716, 0.5846, 0.8503], ["Si", 0.4024, 0.9559, 0.7525], ["O", 0.2785, 0.9403, 0.7301], ["O", 0.5006, 0.3658, 0.7602], ["O", 0.5304, 0.8889, 0.8491], ["O", 0.0518, 0.896, 0.8661], ["O", 0.3561, 0.4836, 0.6888], ["O", 0.8328, 0.1775, 0.9682], ["Si", 0.0132, 0.8601, 0.9521], ["Si", 0.7731, 0.0497, 0.9436], ["O", 0.2882, 0.142, 0.6417], ["O", 0.5401, 0.9783, 0.7344], ["Si", 0.5897, 0.4077, 0.83], ["O", 0.6525, 0.9276, 0.689], ["O", 0.1219, 0.599, 0.8034], ["Si", 0.8188, 0.6083, 0.6839], ["O", 0.2486, 0.7005, 0.8567], ["O", 0.9116, 0.3954, 0.74], ["O", 0.6284, 0.2632, 0.7082], ["O", 0.1863, 0.5587, 0.7497], ["O", 0.4389, 0.1361, 0.9204], ["Si", 0.7121, 0.7223, 0.8828], ["O", 0.333, 0.5421, 0.9209], ["Si", 0.068, 0.4018, 0.7375], ["O", 0.1785, 0.8206, 0.6394], ["O", 0.2007, 0.2018, 0.9185], ["O", 0.7543, 0.9449, 0.7438], ["Si", 0.1234, 0.6802, 0.8336]]}, "structure_after_r2scan": {"lattice_angstrom": [[9.228, 5.328, 0.0], [-9.228, 5.328, 0.0], [0.0, 0.0, 45.145]], "sites_fractional": [["Si", 0.0053, 0.5017, 0.6085], ["Si", 0.1689, 0.8302, 0.6041], ["Si", 0.9993, 0.9979, 0.6064], ["Si", 0.1675, 0.3345, 0.608], ["Si", 0.3348, 0.6649, 0.6051], ["Si", 0.325, 0.1596, 0.6065], ["Si", 0.5009, 0.4965, 0.6066], ["Si", 0.6677, 0.8262, 0.6041], ["Si", 0.5038, 0.9921, 0.6058], ["Si", 0.6561, 0.3176, 0.6104], ["Si", 0.8355, 0.661, 0.6114], ["Si", 0.8306, 0.1585, 0.6075], ["C", 0.1665, 0.6627, 0.591], ["C", 0.3369, 0.9986, 0.593], ["C", 0.1638, 0.1665, 0.5926], ["C", 0.3344, 0.4974, 0.5932], ["C", 0.5006, 0.8271, 0.591], ["C", 0.4968, 0.3266, 0.5943], ["C", 0.6707, 0.6605, 0.5937], ["C", 0.8342, 0.9966, 0.592], ["C", 0.6669, 0.1631, 0.5932], ["C", 0.8297, 0.4917, 0.5973], ["C", 0.9982, 0.8286, 0.5941], ["C", 0.9983, 0.3305, 0.5952], ["Si", 0.1663, 0.6655, 0.5504], ["Si", 0.3347, 0.0002, 0.5511], ["Si", 0.166, 0.1673, 0.5512], ["Si", 0.3334, 0.4993, 0.5513], ["Si", 0.4997, 0.8322, 0.5503], ["Si", 0.4996, 0.3318, 0.5519], ["Si", 0.6682, 0.6655, 0.5515], ["Si", 0.834, 0.0, 0.5508], ["Si", 0.6669, 0.1667, 0.5515], ["Si", 0.8322, 0.4982, 0.5529], ["Si", 0.9983, 0.8317, 0.5517], ["Si", 0.9993, 0.3328, 0.5521], ["C", 0.1667, 0.5, 0.5374], ["C", 0.3333, 0.8333, 0.5374], ["C", 0.1667, 1.0, 0.5374], ["C", 0.3333, 0.3333, 0.5374], ["C", 0.5, 0.6667, 0.5374], ["C", 0.5, 0.1667, 0.5374], ["C", 0.6667, 0.5, 0.5374], ["C", 0.8333, 0.8333, 0.5374], ["C", 0.6667, 1.0, 0.5374], ["C", 0.8333, 0.3333, 0.5374], ["C", 0.0, 0.6667, 0.5374], ["C", 0.0, 0.1667, 0.5374], ["Si", 0.1667, 0.5, 0.4955], ["Si", 0.3333, 0.8333, 0.4955], ["Si", 0.1667, 1.0, 0.4955], ["Si", 0.3333, 0.3333, 0.4955], ["Si", 0.5, 0.6667, 0.4955], ["Si", 0.5, 0.1667, 0.4955], ["Si", 0.6667, 0.5, 0.4955], ["Si", 0.8333, 0.8333, 0.4955], ["Si", 0.6667, 1.0, 0.4955], ["Si", 0.8333, 0.3333, 0.4955], ["Si", 0.0, 0.6667, 0.4955], ["Si", 0.0, 0.1667, 0.4955], ["C", 0.1667, 0.6667, 0.4815], ["C", 0.3333, 0.0, 0.4815], ["C", 0.1667, 0.1667, 0.4815], ["C", 0.3333, 0.5, 0.4815], ["C", 0.5, 0.8333, 0.4815], ["C", 0.5, 0.3333, 0.4815], ["C", 0.6667, 0.6667, 0.4815], ["C", 0.8333, 0.0, 0.4815], ["C", 0.6667, 0.1667, 0.4815], ["C", 0.8333, 0.5, 0.4815], ["C", 0.0, 0.8333, 0.4815], ["C", 0.0, 0.3333, 0.4815], ["Si", 0.1667, 0.6667, 0.4397], ["Si", 0.3333, 0.0, 0.4397], ["Si", 0.1667, 0.1667, 0.4397], ["Si", 0.3333, 0.5, 0.4397], ["Si", 0.5, 0.8333, 0.4397], ["Si", 0.5, 0.3333, 0.4397], ["Si", 0.6667, 0.6667, 0.4397], ["Si", 0.8333, 0.0, 0.4397], ["Si", 0.6667, 0.1667, 0.4397], ["Si", 0.8333, 0.5, 0.4397], ["Si", 0.0, 0.8333, 0.4397], ["Si", 0.0, 0.3333, 0.4397], ["C", 1.0, 0.5, 0.4259], ["C", 0.1667, 0.8333, 0.4259], ["C", 0.0, 0.0, 0.4259], ["C", 0.1667, 0.3333, 0.4259], ["C", 0.3333, 0.6667, 0.4259], ["C", 0.3333, 0.1667, 0.4259], ["C", 0.5, 0.5, 0.4259], ["C", 0.6667, 0.8333, 0.4259], ["C", 0.5, 1.0, 0.4259], ["C", 0.6667, 0.3333, 0.4259], ["C", 0.8333, 0.6667, 0.4259], ["C", 0.8333, 0.1667, 0.4259], ["Si", 1.0, 0.5, 0.3839], ["Si", 0.1667, 0.8333, 0.3839], ["Si", 0.0, 0.0, 0.3839], ["Si", 0.1667, 0.3333, 0.3839], ["Si", 0.3333, 0.6667, 0.3839], ["Si", 0.3333, 0.1667, 0.3839], ["Si", 0.5, 0.5, 0.3839], ["Si", 0.6667, 0.8333, 0.3839], ["Si", 0.5, 1.0, 0.3839], ["Si", 0.6667, 0.3333, 0.3839], ["Si", 0.8333, 0.6667, 0.3839], ["Si", 0.8333, 0.1667, 0.3839], ["C", 0.1667, 0.6667, 0.37], ["C", 0.3333, 0.0, 0.37], ["C", 0.1667, 0.1667, 0.37], ["C", 0.3333, 0.5, 0.37], ["C", 0.5, 0.8333, 0.37], ["C", 0.5, 0.3333, 0.37], ["C", 0.6667, 0.6667, 0.37], ["C", 0.8333, 0.0, 0.37], ["C", 0.6667, 0.1667, 0.37], ["C", 0.8333, 0.5, 0.37], ["C", 0.0, 0.8333, 0.37], ["C", 0.0, 0.3333, 0.37], ["H", 0.1667, 0.6667, 0.3463], ["H", 0.3333, 0.0, 0.3463], ["H", 0.1667, 0.1667, 0.3463], ["H", 0.3333, 0.5, 0.3463], ["H", 0.5, 0.8333, 0.3463], ["H", 0.5, 0.3333, 0.3463], ["H", 0.6667, 0.6667, 0.3463], ["H", 0.8333, 0.0, 0.3463], ["H", 0.6667, 0.1667, 0.3463], ["H", 0.8333, 0.5, 0.3463], ["H", 0.0, 0.8333, 0.3463], ["H", 0.0, 0.3333, 0.3463], ["Si", 0.9962, 0.4993, 0.9973], ["Si", 0.1652, 0.8377, 0.0009], ["Si", 0.0021, 0.0029, 0.0041], ["Si", 0.1616, 0.3312, 0.0002], ["Si", 0.3335, 0.6745, 0.9978], ["Si", 0.3324, 0.1735, 0.0009], ["Si", 0.5017, 0.5097, 0.9988], ["Si", 0.6722, 0.8482, 0.9981], ["Si", 0.4968, 0.0027, 0.0017], ["Si", 0.6614, 0.3274, 0.9979], ["Si", 0.8363, 0.6742, 0.999], ["Si", 0.8339, 0.1717, 0.0036], ["C", 0.1644, 0.6679, 0.0121], ["C", 0.3314, 0.0045, 0.0144], ["C", 0.1676, 0.1711, 0.0155], ["C", 0.3311, 0.5037, 0.0118], ["C", 0.5005, 0.8362, 0.0131], ["C", 0.5021, 0.3405, 0.0127], ["C", 0.6694, 0.6761, 0.012], ["C", 0.8351, 0.0048, 0.0154], ["C", 0.6644, 0.1682, 0.0152], ["C", 0.8295, 0.5003, 0.0109], ["C", 0.9993, 0.8337, 0.0162], ["C", 0.0009, 0.3395, 0.0144], ["Si", 0.1659, 0.6661, 0.0549], ["Si", 0.3325, 0.0007, 0.056], ["Si", 0.1672, 0.1677, 0.0566], ["Si", 0.3327, 0.5007, 0.0548], ["Si", 0.5003, 0.8333, 0.0553], ["Si", 0.501, 0.335, 0.0552], ["Si", 0.6675, 0.6689, 0.0549], ["Si", 0.8329, 0.9999, 0.0565], ["Si", 0.6658, 0.1672, 0.0563], ["Si", 0.8323, 0.4996, 0.0545], ["Si", 0.9997, 0.8326, 0.0567], ["Si", 0.0007, 0.3352, 0.0559], ["C", 0.1667, 0.5, 0.0696], ["C", 0.3333, 0.8333, 0.0696], ["C", 0.1667, 1.0, 0.0696], ["C", 0.3333, 0.3333, 0.0696], ["C", 0.5, 0.6667, 0.0696], ["C", 0.5, 0.1667, 0.0696], ["C", 0.6667, 0.5, 0.0696], ["C", 0.8333, 0.8333, 0.0696], ["C", 0.6667, 1.0, 0.0696], ["C", 0.8333, 0.3333, 0.0696], ["C", 0.0, 0.6667, 0.0696], ["C", 0.0, 0.1667, 0.0696], ["Si", 0.1667, 0.5, 0.1115], ["Si", 0.3333, 0.8333, 0.1115], ["Si", 0.1667, 1.0, 0.1115], ["Si", 0.3333, 0.3333, 0.1115], ["Si", 0.5, 0.6667, 0.1115], ["Si", 0.5, 0.1667, 0.1115], ["Si", 0.6667, 0.5, 0.1115], ["Si", 0.8333, 0.8333, 0.1115], ["Si", 0.6667, 1.0, 0.1115], ["Si", 0.8333, 0.3333, 0.1115], ["Si", 0.0, 0.6667, 0.1115], ["Si", 0.0, 0.1667, 0.1115], ["C", 0.1667, 0.6667, 0.1255], ["C", 0.3333, 0.0, 0.1255], ["C", 0.1667, 0.1667, 0.1255], ["C", 0.3333, 0.5, 0.1255], ["C", 0.5, 0.8333, 0.1255], ["C", 0.5, 0.3333, 0.1255], ["C", 0.6667, 0.6667, 0.1255], ["C", 0.8333, 0.0, 0.1255], ["C", 0.6667, 0.1667, 0.1255], ["C", 0.8333, 0.5, 0.1255], ["C", 0.0, 0.8333, 0.1255], ["C", 0.0, 0.3333, 0.1255], ["Si", 0.1667, 0.6667, 0.1673], ["Si", 0.3333, 0.0, 0.1673], ["Si", 0.1667, 0.1667, 0.1673], ["Si", 0.3333, 0.5, 0.1673], ["Si", 0.5, 0.8333, 0.1673], ["Si", 0.5, 0.3333, 0.1673], ["Si", 0.6667, 0.6667, 0.1673], ["Si", 0.8333, 0.0, 0.1673], ["Si", 0.6667, 0.1667, 0.1673], ["Si", 0.8333, 0.5, 0.1673], ["Si", 0.0, 0.8333, 0.1673], ["Si", 0.0, 0.3333, 0.1673], ["C", 1.0, 0.5, 0.1811], ["C", 0.1667, 0.8333, 0.1811], ["C", 0.0, 0.0, 0.1811], ["C", 0.1667, 0.3333, 0.1811], ["C", 0.3333, 0.6667, 0.1811], ["C", 0.3333, 0.1667, 0.1811], ["C", 0.5, 0.5, 0.1811], ["C", 0.6667, 0.8333, 0.1811], ["C", 0.5, 1.0, 0.1811], ["C", 0.6667, 0.3333, 0.1811], ["C", 0.8333, 0.6667, 0.1811], ["C", 0.8333, 0.1667, 0.1811], ["Si", 1.0, 0.5, 0.2231], ["Si", 0.1667, 0.8333, 0.2231], ["Si", 0.0, 0.0, 0.2231], ["Si", 0.1667, 0.3333, 0.2231], ["Si", 0.3333, 0.6667, 0.2231], ["Si", 0.3333, 0.1667, 0.2231], ["Si", 0.5, 0.5, 0.2231], ["Si", 0.6667, 0.8333, 0.2231], ["Si", 0.5, 1.0, 0.2231], ["Si", 0.6667, 0.3333, 0.2231], ["Si", 0.8333, 0.6667, 0.2231], ["Si", 0.8333, 0.1667, 0.2231], ["C", 0.1667, 0.6667, 0.2371], ["C", 0.3333, 0.0, 0.2371], ["C", 0.1667, 0.1667, 0.2371], ["C", 0.3333, 0.5, 0.2371], ["C", 0.5, 0.8333, 0.2371], ["C", 0.5, 0.3333, 0.2371], ["C", 0.6667, 0.6667, 0.2371], ["C", 0.8333, 0.0, 0.2371], ["C", 0.6667, 0.1667, 0.2371], ["C", 0.8333, 0.5, 0.2371], ["C", 0.0, 0.8333, 0.2371], ["C", 0.0, 0.3333, 0.2371], ["H", 0.1667, 0.6667, 0.2608], ["H", 0.3333, 0.0, 0.2608], ["H", 0.1667, 0.1667, 0.2608], ["H", 0.3333, 0.5, 0.2608], ["H", 0.5, 0.8333, 0.2608], ["H", 0.5, 0.3333, 0.2608], ["H", 0.6667, 0.6667, 0.2608], ["H", 0.8333, 0.0, 0.2608], ["H", 0.6667, 0.1667, 0.2608], ["H", 0.8333, 0.5, 0.2608], ["H", 0.0, 0.8333, 0.2608], ["H", 0.0, 0.3333, 0.2608], ["Si", 0.4225, 0.2127, 0.7801], ["Si", 0.7326, 0.8158, 0.768], ["O", 0.4802, 0.442, 0.8447], ["O", 0.1519, 0.1918, 0.6867], ["O", 0.5091, 0.5007, 0.6422], ["O", 0.8653, 0.7084, 0.9628], ["O", 0.3328, 0.1894, 0.9652], ["O", 0.1451, 0.9515, 0.6851], ["O", 0.1436, 0.3073, 0.9645], ["O", 0.6795, 0.519, 0.8039], ["O", 0.6413, 0.288, 0.9616], ["Si", 0.0802, 0.2375, 0.9321], ["O", 0.6987, 0.3904, 0.8543], ["Si", 0.3571, 0.4649, 0.8283], ["O", 0.9197, 0.7239, 0.7091], ["O", 0.6926, 0.8924, 0.9618], ["Si", 0.9911, 0.9594, 0.8886], ["O", 0.8079, 0.1247, 0.6436], ["O", 0.4483, 0.3044, 0.6842], ["O", 0.0362, 0.904, 0.9185], ["O", 0.3474, 0.9682, 0.8657], ["O", 0.9238, 0.0877, 0.9272], ["Si", 0.6967, 0.0079, 0.7203], ["O", 0.461, 0.0908, 0.772], ["O", 0.8749, 0.452, 0.9034], ["Si", 0.1694, 0.2447, 0.783], ["O", 0.467, 0.3807, 0.9181], ["Si", 0.4807, 0.5311, 0.928], ["O", 0.6088, 0.6472, 0.7613], ["O", 0.1474, 0.6326, 0.9182], ["O", 0.0886, 0.2731, 0.7555], ["Si", 0.6397, 0.515, 0.7688], ["Si", 0.1762, 0.6653, 0.7706], ["O", 0.8531, 0.4693, 0.6891], ["O", 0.8102, 0.1738, 0.7103], ["Si", 0.5775, 0.7789, 0.8289], ["O", 0.6802, 0.8527, 0.7997], ["O", 0.0105, 0.9928, 0.9685], ["Si", 0.209, 0.9601, 0.8484], ["O", 0.8025, 0.6318, 0.8828], ["O", 0.0616, 0.7079, 0.7574], ["O", 0.4882, 0.0064, 0.9659], ["O", 0.2277, 0.7505, 0.6884], ["O", 0.8189, 0.8837, 0.8899], ["O", 0.3252, 0.6735, 0.6414], ["O", 0.4122, 0.8113, 0.9037], ["Si", 0.8069, 0.329, 0.7114], ["O", 0.0313, 0.1133, 0.8722], ["O", 0.0589, 0.1675, 0.811], ["O", 0.622, 0.2784, 0.6466], ["O", 0.4237, 0.6347, 0.8216], ["Si", 0.8398, 0.5102, 0.8728], ["O", 0.4218, 0.0454, 0.6811], ["Si", 0.3124, 0.678, 0.9262], ["O", 0.1493, 0.8456, 0.9647], ["Si", 0.1487, 0.0731, 0.6641], ["Si", 0.133, 0.1911, 0.844], ["O", 0.3051, 0.3956, 0.7955], ["O", 0.3369, 0.806, 0.7729], ["O", 0.6565, 0.5686, 0.6913], ["Si", 0.1914, 0.6875, 0.655], ["O", 0.6608, 0.7216, 0.8496], ["O", 0.1704, 0.3529, 0.6441], ["O", 0.885, 0.8118, 0.7653], ["Si", 0.563, 0.1354, 0.9418], ["O", 0.1656, 0.8364, 0.8229], ["O", 0.2499, 0.153, 0.775], ["O", 0.0454, 0.5382, 0.6444], ["O", 0.0951, 0.3924, 0.7013], ["O", 0.34, 0.7017, 0.9619], ["O", 0.0073, 0.0066, 0.6427], ["O", 0.5306, 0.9763, 0.641], ["O", 0.9819, 0.4821, 0.961], ["O", 0.6035, 0.6604, 0.9094], ["O", 0.7797, 0.541, 0.7501], ["O", 0.6726, 0.8335, 0.6399], ["Si", 0.2708, 0.9199, 0.6952], ["O", 0.8467, 0.6566, 0.6485], ["Si", 0.9181, 0.7028, 0.7452], ["O", 0.6697, 0.091, 0.9241], ["O", 0.2172, 0.3664, 0.8494], ["Si", 0.3906, 0.8418, 0.8688], ["Si", 0.3558, 0.2206, 0.9302], ["O", 0.2408, 0.1223, 0.8409], ["Si", 0.1944, 0.3567, 0.6798], ["O", 0.0467, 0.3537, 0.9165], ["Si", 0.5322, 0.2173, 0.6785], ["Si", 0.4975, 0.4704, 0.6772], ["Si", 0.0066, 0.4765, 0.9253], ["Si", 0.6687, 0.9696, 0.6548], ["O", 0.492, 0.2494, 0.8131], ["O", 0.5112, 0.5378, 0.9632], ["O", 0.9748, 0.5763, 0.8503], ["Si", 0.4077, 0.9494, 0.7526], ["O", 0.2844, 0.9372, 0.7303], ["O", 0.5075, 0.3581, 0.76], ["O", 0.533, 0.8803, 0.8485], ["O", 0.058, 0.8896, 0.8662], ["O", 0.3592, 0.4806, 0.6887], ["O", 0.834, 0.1757, 0.968], ["Si", 0.0119, 0.8574, 0.9521], ["Si", 0.7727, 0.048, 0.9435], ["O", 0.2903, 0.1407, 0.642], ["O", 0.5459, 0.9722, 0.7347], ["Si", 0.5926, 0.4002, 0.8298], ["O", 0.6557, 0.9266, 0.6888], ["O", 0.1242, 0.5916, 0.8031], ["Si", 0.8216, 0.6047, 0.6837], ["O", 0.2526, 0.6938, 0.8563], ["O", 0.9168, 0.3916, 0.7399], ["O", 0.6331, 0.2563, 0.708], ["O", 0.1917, 0.5513, 0.7498], ["O", 0.4381, 0.1323, 0.9204], ["Si", 0.715, 0.7169, 0.8824], ["O", 0.338, 0.5415, 0.9206], ["Si", 0.0724, 0.3964, 0.7371], ["O", 0.1806, 0.8201, 0.6397], ["O", 0.1996, 0.1974, 0.9186], ["O", 0.759, 0.9368, 0.7434], ["Si", 0.126, 0.6727, 0.8334]]}, "definitions": "The barrier for holes is the channel's valence edge less the insulator's, and that for electrons is the insulator's conduction edge less the channel's. By our own rule, the glass's valence edge passes over one filled level for every 20 anions, which in oxides usually puts it 0.2 to 0.7 eV under the highest, and with nitrogen can put it further. Its conduction edge passes over up to as many empty levels that are spread over fewer than ten atoms.", "notes_on_the_results": {"known_limit": "Against 12 measured cases on GaN and SiC, ten of this method's conduction edges were within about 0.8 eV, as often high as low. MgO's was about 3 eV too low, and that of an oxide of Al and Ti 1.5 eV too high. So a change in the barrier for electrons between insulators was no better than predicting none. "}, "run_times": ["r²SCAN and HSE06 on the channel's crystal (8 atoms): 8 s on 16 vCPUs (Intel Xeon).", "melt, quench and vibrations of the glass with PET-MAD, 6 runs (117 atoms): 2,438 to 2,602 s each on 4 vCPUs (AMD EPYC).", "r²SCAN relaxation of the glass in the DFT code, 6 runs (117 atoms): 114 to 294 s each on 16 vCPUs (AMD EPYC, Intel Xeon).", "levels of the glass in the DFT code, once with HSE06 and twice with dielectric-dependent PBE0, 6 runs (117 atoms): 205 to 374 s each on 16 vCPUs (AMD EPYC, Intel Xeon).", "melt and quench of the insulator on the channel with PET-MAD, 10 runs (288 atoms): 740 to 2,058 s each on 16 vCPUs (AMD EPYC, Intel Xeon).", "r²SCAN relaxation of the stack in the DFT code, 10 runs (384 atoms): 130 to 495 s each on 16 vCPUs (AMD EPYC, Intel Xeon)."]}